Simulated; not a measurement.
{"formula": "Sn2SbO6", "space_group": "P4_2/mnm", "property": "plasma frequency and Fermi velocity", "method": {"name": "r²SCAN", "program": "The DFT code and BoltzTraP2 26.3.1", "known_error": "In our tests on 28 metals, its plasma frequencies missed the measured ones by 13% in the median and were mostly too high, most of all in the magnets Fe and FeSn, at 1.7 and 2.6 times the measured."}, "notes": ["BoltzTraP2 interpolated the bands from 600 irreducible k-points. The sums over the Fermi surface are at 300 K, without spin–orbit coupling. The plasma frequency is Drude's, unscreened. All electrons are taken to have one mean free path λ, which isn't calculated. Correlations that make electrons heavier are left out."], "caution": "The crystal's structure or ground state is in some doubt; see the notes after the results.", "values": {"plasma_frequency_eV": 2.68, "rms_fermi_velocity_1e5_m_per_s": 3.72, "resistivity_times_mean_free_path_1e-16_ohm_m2": 30.3, "lowest_plasma_frequency_eV": 2.44, "highest_plasma_frequency_eV": 2.79, "resistivity_times_mean_free_path_along_best_axis_1e-16_ohm_m2": 26.7, "resistivity_times_mean_free_path_along_worst_axis_1e-16_ohm_m2": 41.8}, "structure": {"cell": {"a": 4.816, "c": 9.77}, "sites": [["Sn", "4e", 0, 0, 0.3334], ["Sb", "2a", 0, 0, 0], ["O", "4f", 0.3066, 0.3066, 0], ["O", "8j", 0.306, 0.306, 0.3323]], "relaxed_in": "r²SCAN", "starting_structure": "a calculated one from the Alexandria database"}, "ground_state": {"method": "r²SCAN", "program": "dft", "energy_above_hull_meV_per_atom": 108, "magnetic_order": "none"}, "notes_on_the_results": {"notes": ["The plasma frequency is 2.79 eV in the ab plane and 2.44 along c, with a root mean square of 2.68. On their own k-mesh, these sums have 0.25 states per eV and atom at the Fermi level.", "The resistivity times λ is 26.7 × 10⁻¹⁶ Ω m² in the ab plane and 41.8 along c, with a harmonic mean of 30.3.", "The remaining notes are on the crystal's structure and ground state.", "By the formula's charges, its Sb has a partly filled s shell, so in the real crystal those ions may split into two valences and open a gap. In our tests BaBiO₃, SrBiO₃ and BiO₂ were metals with one Bi site, but had gaps in lower forms with two."]}, "run_times": {"this_property": ["r²SCAN single point with band energies, 7 runs (18 atoms, 192 k-points): from 6 s (bands at 50 k-points) to 32 s (bands at 320 k-points) on 16 vCPUs, summing to 2.2 min.", "BoltzTraP2, band interpolation and Boltzmann transport, 4 runs (18 atoms, 2 bands): from 4 s (50 irreducible k-points) to 5 s (600 irreducible k-points) on 4 vCPUs (Intel Xeon), summing to 17 s.", "Together these used 37 vCPU-minutes."]}}